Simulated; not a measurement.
{"formula": "ScAu8Zn2", "space_group": "C2/m", "property": "electric field gradients and quadrupole couplings", "method": {"name": "r²SCAN", "program": "dft", "known_error": "These runs use's own PAW data, which differ from the ground state's."}, "notes": ["The gradients are for atoms at rest. Vzz is the tensor's principal value of largest size. A coupling is the size of eQVzz/h, for the isotope's tabulated quadrupole moment Q (Stone, IAEA, INDC(NDS)-0833, 2021). A site's number counts its element's sites in the structure's order.", "Spin–orbit coupling is left out, which can move the gradients at and beside Au. In our tests it moved some heavy elements' by next to nothing, and Bi's in Bi₂Se₃ by over half."], "caution": "Some of these results are doubtful; see the notes after them.", "structure": {"cell": {"a": 14.612, "b": 4.031, "c": 6.726, "beta": 108.98}, "sites": [["Sc", "2a", 0, 0, 0], ["Au", "4i", 0.1067, 0, 0.4609], ["Au", "4i", 0.178, 0, 0.9167], ["Au", "4i", 0.3538, 0, 0.7942], ["Au", "4i", 0.4594, 0, 0.2718], ["Zn", "4i", 0.2802, 0, 0.3411]], "relaxed_in": "r²SCAN", "starting_structure": "a calculated one from the Alexandria database"}, "values": {"sites": {"Sc": {"Vzz_1e21_V_per_m2": -1.06, "asymmetry": 0.19, "isotope": "45Sc", "quadrupole_coupling_size_MHz": 5.63, "highest_NQR_line_MHz": 1.2}, "Au1": {"Vzz_1e21_V_per_m2": 8.74, "asymmetry": 0.58, "Vzz_axis": "at 54° to its shortest bond (to Zn)", "isotope": "197Au", "quadrupole_coupling_size_MHz": 116, "highest_NQR_line_MHz": 61.0}, "Au2": {"Vzz_1e21_V_per_m2": 5.85, "asymmetry": 0.51, "Vzz_axis": "along its bonds to Au and Sc", "isotope": "197Au", "quadrupole_coupling_size_MHz": 77.4, "highest_NQR_line_MHz": 40.4}, "Au3": {"Vzz_1e21_V_per_m2": 14.0, "asymmetry": 0.68, "Vzz_axis": "at 51° to its shortest bond (to Zn)", "isotope": "197Au", "quadrupole_coupling_size_MHz": 185, "highest_NQR_line_MHz": 99.3}, "Au4": {"Vzz_1e21_V_per_m2": -6.6, "asymmetry": 0.58, "Vzz_axis": "at 37° to its shortest bond (to Zn)", "isotope": "197Au", "quadrupole_coupling_size_MHz": 87.3, "highest_NQR_line_MHz": 46.0}, "Zn": {"Vzz_1e21_V_per_m2": 1.99, "asymmetry": 0.27, "isotope": "67Zn", "quadrupole_coupling_size_MHz": 5.88, "highest_NQR_line_MHz": 1.74}}}, "ground_state": {"method": "r²SCAN", "program": "dft", "energy_above_hull_meV_per_atom": 17, "magnetic_order": "none"}, "notes_on_the_results": {"notes": ["By Löwdin's projections in the DFT code, Au1's d orbitals hold 9.76 electrons, and dxy + dx²−y² − (dxz + dyz)/2 − dz² is −0.02, with z along the axis of Vzz; Au3's d orbitals hold 9.73 electrons, and dxy + dx²−y² − (dxz + dyz)/2 − dz² is −0.01, with z along the axis of Vzz; Au4's d orbitals hold 9.72 electrons, and dxy + dx²−y² − (dxz + dyz)/2 − dz² is −0.01, with z along the axis of Vzz. These counts move charge from anions to cations, so they compare only between sites with like neighbours, and to about 0.03 electron. A positive imbalance makes Vzz more positive, but uneven p orbitals, which aren't counted, often outweigh it.", "The gradient at Au1, Au2, Au3 and Au4 is less sure than the known error says. Those of linear gold(I) were 11 to 38% too small, and those of square-planar gold(III) up to 1.9 mm/s off, most of all where the measured one is near zero.", "At Sc and Zn, a coarser mesh of k-points may change the gradient by up to a quarter, or by 0.04 × 10²¹ V/m² where it is small."]}, "run_times": {"this_property": ["r²SCAN single point with electric field gradients (11 atoms, 1,024 k-points): 69 s on 16 vCPUs (Intel Xeon).", "r²SCAN single point with electric field gradients on a coarser k-mesh as a check (11 atoms, 512 k-points): 51 s on 4 vCPUs (Intel Xeon).", "r²SCAN single point (11 atoms, 512 k-points): 23 s on 16 vCPUs (AMD EPYC).", "Together these used 28 vCPU-minutes."]}}